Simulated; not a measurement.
{"formula": "NaBi2Sb3O11", "space_group": "Pn-3", "property": "elastic stiffness", "method": {"name": "r²SCAN, from the stresses under strains of about 1% with the atoms relaxed, at 0 K", "program": "dft", "known_error": "In our tests of r²SCAN on semiconductors and insulators without moments, the bulk modulus was typically 6% from the measured one (167 crystals), and the shear modulus 4%, mostly too high (57)."}, "notes": ["The constants are the independent ones, in Voigt's notation.", "The first three moduli are a polycrystal's, as Hill's means of Reuss's and Voigt's bounds, and they give the sound speeds and the Debye temperature. The hydrostatic bulk modulus is a single crystal's, in the limit of zero pressure. The minimum conductivity is Cahill's estimate of what vibrations alone would carry in the same solid fully disordered, at high temperature, and isn't the crystal's.", "An elastically stable crystal can still have unstable vibrations.", "The values leave out spin–orbit coupling."], "structure": {"origin_choice": 2, "cell": {"a": 9.526}, "sites": [["Na", "4b", 0, 0, 0], ["Bi", "8e", 0.3764, 0.3764, 0.3764], ["Sb", "12g", 0.0892, 0.75, 0.25], ["O", "8e", 0.1478, 0.1478, 0.1478], ["O", "12f", 0.6132, 0.25, 0.25], ["O", "24h", 0.04, 0.0898, 0.7505]], "relaxed_in": "r²SCAN", "starting_structure": "a measured one from the Crystallography Open Database"}, "values": {"bulk_modulus_GPa": 125, "shear_modulus_GPa": 59.9, "young_modulus_GPa": 155, "poisson_ratio": 0.29, "elastically_stable": true, "elastic_constants_GPa": {"C11": 248, "C12": 63.0, "C44": 44.6}, "density_g_per_cm3": 7.55, "hydrostatic_bulk_modulus_GPa": 125, "bulk_modulus_bounds_GPa": [125, 125], "shear_modulus_bounds_GPa": [56.2, 63.7], "universal_anisotropy_index": 0.67, "bulk_over_shear_modulus": 2.08, "young_moduli_along_x_y_z_GPa": [222, 222, 222], "linear_compressibilities_along_x_y_z_per_TPa": [2.68, 2.68, 2.68], "longitudinal_sound_speed_km_per_s": 5.2, "transverse_sound_speed_km_per_s": 2.82, "mean_sound_speed_km_per_s": 3.14, "debye_temperature_K": 401, "minimum_lattice_thermal_conductivity_W_per_m_K": 1.1}, "ground_state": {"method": "r²SCAN", "program": "dft", "energy_above_hull_meV_per_atom": 0, "magnetic_order": "none"}, "notes_on_the_results": {"notes": ["The remaining notes are on the crystal's structure and ground state.", "Without spin–orbit coupling, a wide gap in r²SCAN of an oxide of Bi is typically within about 10% of the measured edge of absorption."]}, "run_times": {"this_property": ["r²SCAN relaxation in a fixed cell for the elastic constants, 3 runs (68 atoms, 3×3×3 k-mesh): from 43 s (3 steps) to 1.7 min (6 steps) on 16 vCPUs (Intel Xeon), summing to 3.8 min."]}}